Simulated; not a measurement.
{"material": "amorphous Ge₁₆Se₅₇S₂₇", "family": "infrared chalcogenide glasses", "design": {"base": "Se", "second": "S", "second_percent": 27, "third": "Ge", "third_percent": 16, "fourth": null, "fourth_percent": 0}, "nominal_atomic_percent": {"Ge": 16.0, "S": 27.0, "Se": 57.0}, "method": "One cell of this glass, which learned potentials quenched from the melt and DFT then relaxed. One cell's values scatter about the glass's. The melts were cooled under a load, which was chosen to bring six trial glasses near their measured densities. So fast a quench leaves more disorder than a real glass has, and the composition may really crystallise or unmix. VASP then calculated the cells in r²SCAN+rVV10 at one k-point, without spin. A cell counts as relaxed if no force is over 0.15 eV/Å. A learned potential proposes how the ions follow a strain or a field, and directions in which it slides are pinned. That can leave one cell's modulus a fifth too high. The moduli are Voigt's averages, an upper bound. Neighbours are counted within 0.4 Å of the sum of their covalent radii but not across four-membered rings, and their means are over the atoms. The mean bond length averages each kind of bond's median. The formation energy is from the elements' crystals and molecules, whose runs had their own cutoff and k-meshes, with no correction. The electrons' responses are plain r²SCAN's. The spectrum is of independent electrons on a finer mesh, with the empty bands raised by HSE06's shift. Tauc's line is fitted where α is 100,000 to 400,000 per cm. The index is at 1550 nm, from that spectrum alone. The index leaves out the defects' absorption, below the Tauc gap or under 0.25 eV in r²SCAN. A nearly gapless cell's index can be a fifth from the others'.", "check_against_measurements": {"summary": "Against measurements on chalcogenide films and glasses, this method's mean error, and its root-mean-square error in a change, were: density 3% low and 4% (32 cases, and 1 with no value); Young's modulus 14% low and 20% (32 cases); index 7% high and 11% (18 cases); dielectric constant κ 4% high and 24% (8 cases, and 2 with no value); Tauc gap 22% low and 29% (27 cases). Over amorphous materials of all sorts, they were 1% high and 2% for 50 bond lengths, and 1% high and 13% for 53 coordination numbers. Between like materials the Tauc gap did no better than predicting no change. There were too few cases to judge dielectric constant κ. No formation energy or thermal conductivity was compared.", "properties": {"density": {"bar": "met", "least_change_taken_as_resolved": "10%"}, "Young's modulus": {"bar": "missed, with an error in a change of 20%, against a bar of 13% and 44% for predicting no change", "least_change_taken_as_resolved": "22%"}, "refractive index": {"bar": "missed, with an error in a change of 11%, against a bar of 3.5% and 22% for predicting no change", "least_change_taken_as_resolved": "13%"}, "mean bond length": {"bar": "missed, with an error in a change of 2.7% among films, against a bar of 2% and 22% for predicting no change", "least_change_taken_as_resolved": "4%"}, "mean coordination number": {"bar": "missed, with an error in a change of 13% (15% among films), against a bar of 10% and 69% for predicting no change", "least_change_taken_as_resolved": "17%"}}, "failed": {"Tauc gap, between like materials": "an error in a change of 29%, against a bar of 9% and 24% for predicting no change"}}, "atoms_in_the_cell": {"Ge": 16, "S": 27, "Se": 57}, "density_g_per_cm3": 3.677, "youngs_modulus_gpa": 13.758, "mean_coordination": 2.32, "mean_bond_length_angstrom": 2.304, "formation_energy_ev_per_atom": -0.071, "static_dielectric_constant": 6.974, "refractive_index": 2.361, "tauc_gap_ev": 1.832, "bulk_modulus_gpa": 10.549, "shear_modulus_gpa": 5.363, "electronic_dielectric_constant": 5.646, "hse06_gap_between_levels_at_gamma_ev": 2.198, "failures": [], "structure_from_the_learned_potential": {"cubic_cell_side_angstrom": 14.412, "positions_angstrom": {"Ge": [[9.201, 9.585, 8.365], [10.996, 6.976, 7.111], [1.386, 3.655, 4.687], [4.281, 5.444, 9.989], [9.081, 11.813, 10.962], [13.481, 14.234, 12.701], [1.623, 11.37, 5.338], [13.461, 12.574, 1.172], [10.474, 3.641, 8.82], [2.973, 5.561, 13.348], [2.839, 2.961, 1.466], [2.8, 13.387, 7.969], [9.028, 4.56, 0.214], [3.344, 2.085, 9.964], [8.912, 4.31, 11.299], [1.171, 2.467, 12.907]], "S": [[12.487, 7.028, 12.829], [11.182, 4.531, 0.86], [9.851, 1.216, 2.289], [12.463, 14.343, 0.258], [1.114, 7.238, 10.016], [2.627, 13.343, 5.727], [11.932, 11.276, 2.188], [14.283, 11.289, 13.969], [5.017, 3.446, 10.612], [3.229, 2.712, 5.515], [1.092, 4.676, 12.567], [8.737, 2.966, 13.093], [10.307, 8.134, 5.292], [0.659, 8.524, 11.679], [1.044, 1.919, 0.623], [6.194, 0.603, 0.102], [8.304, 3.38, 9.366], [11.648, 8.581, 11.971], [3.969, 6.764, 11.754], [10.572, 10.753, 9.692], [11.275, 12.579, 3.621], [5.88, 6.727, 9.039], [2.455, 7.262, 0.368], [13.665, 1.912, 11.94], [4.114, 8.462, 0.292], [7.714, 4.057, 2.001], [4.467, 10.547, 11.719]], "Se": [[7.495, 6.133, 11.831], [0.368, 5.368, 5.994], [3.676, 10.456, 13.726], [13.662, 6.416, 9.381], [1.989, 4.781, 2.684], [6.317, 12.509, 6.114], [5.426, 12.003, 3.99], [10.704, 2.417, 3.939], [1.598, 11.163, 2.96], [13.108, 7.477, 0.524], [14.171, 8.319, 3.877], [13.413, 6.074, 4.23], [9.328, 7.287, 8.741], [3.994, 1.239, 2.677], [12.813, 2.884, 3.042], [6.978, 10.059, 9.035], [6.933, 10.589, 2.965], [6.306, 4.504, 6.238], [0.001, 1.75, 4.359], [13.884, 11.34, 6.427], [11.597, 1.562, 8.567], [7.85, 7.056, 3.628], [7.29, 12.341, 9.475], [0.667, 13.702, 9.025], [8.24, 10.406, 12.741], [5.369, 6.623, 6.927], [11.023, 4.649, 6.718], [4.461, 0.601, 8.494], [13.75, 13.557, 7.094], [1.505, 3.297, 9.089], [4.203, 14.199, 0.886], [6.491, 8.693, 4.439], [7.235, 0.256, 5.986], [10.078, 13.811, 11.737], [1.039, 12.898, 12.944], [6.862, 13.443, 13.252], [9.5, 14.157, 6.195], [8.726, 6.748, 13.738], [6.355, 5.752, 2.207], [0.781, 13.352, 2.584], [11.181, 4.746, 10.798], [2.833, 0.988, 12.003], [13.077, 7.97, 7.625], [9.384, 13.581, 3.007], [13.488, 9.758, 10.998], [2.091, 8.199, 3.955], [8.372, 11.946, 0.06], [2.744, 10.279, 10.204], [9.822, 0.052, 8.512], [4.791, 4.099, 4.581], [2.65, 9.302, 5.992], [11.229, 6.603, 1.663], [10.082, 10.143, 6.196], [4.369, 3.882, 14.29], [12.241, 13.129, 11.032], [2.81, 5.031, 8.163], [3.817, 11.243, 8.383]]}}, "structure_relaxed_by_dft": {"cubic_cell_side_angstrom": 14.34, "positions_angstrom": {"Ge": [[9.14, 9.567, 8.264], [10.945, 6.959, 7.021], [1.398, 3.632, 4.702], [4.29, 5.425, 9.953], [9.015, 11.739, 10.878], [13.405, 14.144, 12.674], [1.601, 11.292, 5.287], [13.379, 12.468, 1.199], [10.416, 3.624, 8.755], [2.953, 5.546, 13.314], [2.833, 2.942, 1.516], [2.775, 13.324, 7.927], [8.97, 4.56, 0.231], [3.34, 2.084, 9.92], [8.831, 4.303, 11.238], [1.156, 2.459, 12.875]], "S": [[12.439, 6.992, 12.744], [11.141, 4.529, 0.878], [9.798, 1.183, 2.254], [12.37, 14.255, 0.304], [1.13, 7.206, 9.953], [2.566, 13.298, 5.683], [11.832, 11.141, 2.162], [14.194, 11.196, 13.904], [5.005, 3.431, 10.625], [3.231, 2.644, 5.547], [1.058, 4.669, 12.532], [8.663, 2.958, 13.041], [10.345, 8.165, 5.202], [0.657, 8.474, 11.617], [1.026, 1.913, 0.671], [6.146, 0.597, 0.045], [8.254, 3.304, 9.315], [11.575, 8.53, 11.877], [3.942, 6.758, 11.717], [10.54, 10.736, 9.572], [11.119, 12.432, 3.578], [5.897, 6.73, 9.052], [2.416, 7.261, 0.39], [13.576, 1.9, 11.908], [4.078, 8.465, 0.334], [7.629, 4.074, 2.012], [4.518, 10.489, 11.678]], "Se": [[7.466, 6.159, 11.794], [0.305, 5.299, 6.002], [3.693, 10.442, 13.687], [13.623, 6.324, 9.335], [2.043, 4.799, 2.732], [6.237, 12.546, 6.077], [5.357, 11.946, 3.97], [10.623, 2.377, 3.917], [1.586, 11.05, 2.911], [13.042, 7.457, 0.502], [14.132, 8.305, 3.878], [13.363, 6.049, 4.179], [9.244, 7.265, 8.624], [3.96, 1.184, 2.723], [12.737, 2.835, 3.022], [6.916, 10.068, 8.942], [6.892, 10.544, 2.945], [6.334, 4.509, 6.274], [0.041, 1.709, 4.32], [13.784, 11.261, 6.346], [11.586, 1.584, 8.429], [7.831, 7.029, 3.629], [7.264, 12.354, 9.374], [0.65, 13.582, 9.009], [8.038, 10.309, 12.569], [5.419, 6.643, 6.921], [10.932, 4.621, 6.638], [4.468, 0.583, 8.478], [13.68, 13.475, 7.057], [1.512, 3.334, 9.065], [4.173, 14.159, 0.866], [6.516, 8.683, 4.483], [7.278, 0.291, 5.838], [9.998, 13.721, 11.741], [1.037, 12.797, 12.886], [6.789, 13.301, 13.178], [9.511, 13.972, 6.132], [8.755, 6.755, 13.68], [6.305, 5.792, 2.161], [0.732, 13.262, 2.632], [11.094, 4.775, 10.723], [2.803, 0.977, 11.948], [13.023, 7.905, 7.612], [9.267, 13.467, 2.934], [13.424, 9.734, 10.957], [2.139, 8.143, 3.968], [8.344, 11.783, 14.332], [2.774, 10.252, 10.194], [9.846, 0.026, 8.425], [4.85, 3.985, 4.631], [2.646, 9.251, 6.01], [11.145, 6.616, 1.643], [10.04, 10.157, 6.122], [4.347, 3.854, 14.237], [12.155, 13.098, 10.977], [2.853, 5.027, 8.107], [3.756, 11.152, 8.292]]}}, "run_times": ["melt and quench on a learned NEP in LAMMPS, and an anneal on PET-MAD-S 1.6, 6 runs (100 atoms): 920 to 1,473 s each on 4 vCPUs (AMD EPYC, Intel Xeon).", "r²SCAN+rVV10 relaxation in VASP, 6 runs (100 atoms): 378 to 858 s each on 16 vCPUs (AMD EPYC, Intel Xeon).", "r²SCAN response to a field in VASP, 4 runs (100 atoms): 1,060 to 3,981 s each on 16 vCPUs (AMD EPYC, Intel Xeon).", "r²SCAN+rVV10 force constants in VASP, 4 runs (100 atoms): 599 to 1,045 s each on 16 vCPUs (AMD EPYC, Intel Xeon).", "r²SCAN+rVV10 elastic constants in VASP, 6 runs (100 atoms): 863 to 1,765 s each on 16 vCPUs (AMD EPYC, Intel Xeon).", "HSE06 levels in VASP, 4 runs (100 atoms): 196 to 290 s each on 16 vCPUs (AMD EPYC).", "r²SCAN optical spectrum in VASP, 4 runs (100 atoms): 546 to 832 s each on 16 vCPUs (AMD EPYC, Intel Xeon)."]}